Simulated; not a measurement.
{"material": "amorphous SiO₂/largely crystalline HfO₂ with an oxide layer of 75% Ga and 25% Te", "family": "dipole layers between amorphous silica and largely crystalline hafnia", "design": {"dopant": "Te", "codopant": "Ga", "share": 75}, "added_cations_1e14_per_cm2": {"Ga": 5.44, "Te": 1.81}, "method": "Learned potentials made this structure. NEP89 quenched the two films, and PET-MAD relaxed them, and then, with every mass set to 25 u, melted the middle of the stack at 5000 K, held it at 3200 K for 4.5 ps, cooled it to 1400 K in 9 ps and then to 100 K, and relaxed it. r²SCAN at 500 eV (PAW, Γ point, dipole correction) then relaxed it for up to 12 steps, towards 0.12 eV/Å. Atoms tagged 0 stayed where the potentials put them, and those tagged 2 moved as one body. The undoped stacks' and crystalline oxides' values were calculated beforehand in the DFT code, with the same PAW files. A threshold shift is the vacuum step of a blank, which is the same stack with a layer of HfO₂, less this stack's.", "check_against_measurements": "This method missed its check: for six elements, differences between mean shifts were 0.32 V off, where 0.25 was allowed and predicting no change gives 0.44. That supports a large change's direction, and not its size. The other quantities are unchecked. No measured shift was compared for Ga. No measured shift was compared for Te.", "limits": "There is no silicon channel, gate metal or fixed charge, and the layer was put at the interface by hand. The potentials have no explicit long-range electrostatics. PET-MAD's energies favour large dipoles more than r²SCAN's do, so it probably exaggerates differences between layers. The slab's free faces can set its gap. The melt's height is fixed by an assumed volume for each oxide, which the added thickness mostly repeats.", "note": "This is one small glass. Its step scatters from glass to glass by 0.6 to 1.2 V, depending on the layer, so only the mean of many is a prediction. A state's shares are as the DFT code divides it among the atoms, and another division would give other shares.", "zero_of_the_shifts": "The blank only adds HfO₂ to HfO₂, which should shift nothing, yet its vacuum step lies 0.26 ± 0.05 V from that of the stack with no layer, for an unknown cause. So the zero of these shifts is unsure by about that much, and those from the blank were mostly more negative than the measured ones. This layer's mean shift is negative from the blank and positive from the stack with no layer, so the calculation doesn't show which way it moves a threshold.", "threshold_shift_of_all_cells_V": {"mean": -0.071, "standard_error": 0.067, "cells": 128, "mean_from_the_stack_with_no_layer": 0.193}, "r2SCAN": {"vacuum_step_hafnia_less_silica_eV": -0.155, "slab_gap_eV": 3.737, "highest_filled_state_shares": {"O": 0.95, "Si": 0.0, "Hf": 0.05, "Ga": 0.0, "Te": 0.0}, "lowest_empty_state_shares": {"O": 0.5, "Si": 0.05, "Hf": 0.01, "Ga": 0.01, "Te": 0.44}, "threshold_shift_V": -1.75, "largest_force_left_eV_per_angstrom": 0.111, "dopants": {"Ga": {"effective_coordination_number": 4.07, "oxygen_bond_angstrom": 1.864, "share_of_its_oxygens_on_Si": 0.36, "share_of_its_oxygens_on_Hf": 0.72}, "Te": {"effective_coordination_number": 3.65, "oxygen_bond_angstrom": 1.966, "share_of_its_oxygens_on_Si": 0.38, "share_of_its_oxygens_on_Hf": 0.5}}, "Si_O_Si_bridges": 41, "oxygens_on_one_Si": 14, "O_O_bonds": 0}, "structure_from_the_learned_potentials": {"cell_angstrom": [10.5, 10.5, 29.0], "elements": "O O O O O Si O Si O O O O Si O Si O Si O Si O O O O Si O Si Si Si O Si O O O Si O Si Si O Si Si O O Si O O Si O Si O O O O O O O Si Si O O O O Si O O O O O O Si O O Si O Hf O O O O Hf Hf O O Hf O O Hf O O Hf O Hf O O O O O Hf O Hf O O O O O O O Hf O O O Hf Hf Hf O O Hf O Hf Hf O O O Hf Hf Hf O O O O O O Hf Hf Hf O O Hf O O O O O O Hf Ga O O O O O O O Ga O Ga Ga O O Te O Te O O Ga Ga", "tags": "000101110101011001100000000101101110000000101101110011000101111110111101122221211211221121212222121122221221211221121212221111222112111211111212111111111111111111111", "positions_angstrom": [[1.98, 3.914, 7.914], [7.871, 2.614, 8.032], [5.545, 5.747, 6.536], [5.205, 8.09, 10.374], [4.013, 0.08, 5.956], [2.471, 0.662, 12.201], [3.727, 5.168, 10.463], [2.205, 5.271, 11.188], [9.98, 6.447, 5.154], [0.768, 3.777, 14.535], [4.756, 4.007, 8.304], [6.614, 0.954, 11.524], [0.583, 4.335, 8.644], [2.487, 6.9, 11.616], [1.789, 8.448, 11.462], [0.914, 9.46, 8.894], [7.845, 2.907, 6.417], [1.975, 1.811, 13.236], [2.143, 10.354, 9.47], [8.814, 4.104, 5.896], [8.344, 1.584, 5.582], [6.611, 7.559, 8.213], [1.002, 4.284, 5.5], [5.262, 9.753, 6.572], [1.362, 9.98, 6.38], [8.335, 0.04, 6.104], [10.143, 5.045, 5.995], [2.13, 3.362, 13.819], [5.351, 8.254, 5.948], [6.418, 5.98, 13.672], [1.959, 9.621, 12.615], [2.798, 0.661, 8.208], [10.19, 6.804, 13.23], [7.84, 0.113, 10.888], [4.082, 0.746, 12.119], [9.176, 7.733, 5.793], [5.084, 4.227, 6.734], [10.095, 8.07, 7.089], [2.203, 3.553, 6.326], [0.196, 9.522, 7.445], [6.27, 3.27, 6.166], [4.989, 9.603, 8.159], [5.294, 1.8, 11.85], [9.394, 0.018, 7.359], [8.796, 1.137, 10.055], [4.947, 4.147, 9.873], [2.123, 1.965, 6.021], [5.058, 10.381, 15.674], [6.186, 5.125, 10.288], [5.067, 6.432, 12.923], [6.756, 10.362, 6.443], [8.835, 9.25, 5.175], [5.106, 1.479, 15.628], [8.728, 9.859, 11.988], [10.26, 2.956, 8.816], [2.582, 0.539, 6.608], [6.294, 7.138, 6.666], [2.761, 9.065, 10.295], [7.734, 7.048, 5.985], [3.56, 9.783, 15.725], [8.281, 3.629, 10.495], [7.687, 5.041, 11.005], [7.396, 5.192, 12.592], [0.244, 8.143, 11.082], [1.871, 0.92, 10.68], [10.331, 5.324, 7.597], [4.893, 2.696, 10.516], [1.058, 5.017, 10.085], [8.781, 2.57, 9.367], [5.485, 2.886, 12.986], [3.7, 4.014, 5.918], [5.992, 8.736, 9.154], [0.555, 2.726, 17.902], [1.8, 7.316, 22.318], [5.297, 0.633, 23.846], [0.049, 0.947, 22.019], [5.296, 3.44, 23.784], [8.021, 9.121, 18.805], [8.8, 2.066, 22.313], [1.747, 6.215, 18.629], [9.313, 8.62, 15.379], [1.797, 0.634, 23.841], [7.21, 4.973, 16.736], [8.586, 3.643, 17.657], [5.301, 8.694, 23.792], [5.301, 7.318, 22.322], [5.976, 9.589, 14.582], [1.781, 2.291, 20.162], [3.55, 9.982, 23.417], [1.887, 7.538, 20.22], [0.051, 9.984, 23.415], [8.234, 0.128, 16.068], [3.549, 0.948, 22.026], [8.8, 5.881, 23.843], [5.295, 5.88, 23.846], [7.054, 8.726, 21.841], [3.491, 3.881, 17.009], [0.049, 6.2, 22.024], [1.544, 0.995, 18.366], [5.241, 2.579, 20.16], [1.798, 5.88, 23.839], [3.549, 6.201, 22.023], [1.796, 3.441, 23.778], [7.049, 6.201, 22.03], [5.976, 5.045, 14.919], [3.543, 3.47, 21.828], [0.047, 4.73, 23.408], [5.191, 10.0, 19.708], [0.049, 8.721, 21.838], [7.269, 7.188, 14.318], [10.467, 3.371, 19.712], [3.545, 4.73, 23.41], [5.298, 2.066, 22.317], [8.743, 2.522, 20.215], [1.398, 7.552, 15.409], [7.051, 9.984, 23.422], [7.113, 5.198, 18.99], [1.798, 2.065, 22.31], [7.011, 3.26, 19.522], [1.803, 8.692, 23.787], [8.798, 3.442, 23.782], [0.044, 3.472, 21.825], [2.222, 8.718, 16.702], [7.269, 8.624, 15.765], [10.107, 8.754, 19.556], [2.648, 9.877, 18.526], [7.047, 3.475, 21.831], [7.05, 0.951, 22.032], [8.801, 8.693, 23.795], [8.725, 6.214, 10.593], [5.428, 4.135, 17.275], [7.048, 4.731, 23.414], [10.454, 3.958, 16.333], [3.785, 8.645, 19.69], [8.868, 7.245, 20.23], [8.804, 0.634, 23.843], [7.118, 7.217, 19.261], [1.685, 4.965, 16.87], [5.316, 7.316, 20.118], [0.845, 10.431, 16.593], [5.896, 9.745, 17.003], [3.558, 8.724, 21.836], [7.014, 7.062, 17.164], [8.801, 7.32, 22.323], [5.629, 3.035, 14.771], [9.314, 5.603, 15.95], [0.524, 7.887, 18.027], [3.25, 2.231, 18.016], [3.356, 3.523, 14.914], [7.213, 9.598, 9.763], [7.087, 1.58, 18.28], [7.314, 3.153, 15.537], [10.213, 7.001, 15.077], [9.77, 2.006, 15.833], [3.511, 3.154, 19.865], [6.586, 10.353, 18.647], [3.167, 4.735, 18.982], [0.158, 5.211, 19.295], [9.079, 7.703, 11.985], [2.248, 4.323, 12.461], [9.978, 0.137, 15.225], [3.299, 7.472, 17.924], [0.054, 0.156, 19.357], [4.552, 6.78, 11.298], [8.03, 1.953, 16.706]]}, "structure_after_r2SCAN": {"cell_angstrom": [10.5, 10.5, 29.0], "elements": "O O O O O Si O Si O O O O Si O Si O Si O Si O O O O Si O Si Si Si O Si O O O Si O Si Si O Si Si O O Si O O Si O Si O O O O O O O Si Si O O O O Si O O O O O O Si O O Si O Hf O O O O Hf Hf O O Hf O O Hf O O Hf O Hf O O O O O Hf O Hf O O O O O O O Hf O O O Hf Hf Hf O O Hf O Hf Hf O O O Hf Hf Hf O O O O O O Hf Hf Hf O O Hf O O O O O O Hf Ga O O O O O O O Ga O Ga Ga O O Te O Te O O Ga Ga", "tags": "000101110101011001100000000101101110000000101101110011000101111110111101122221211211221121212222121122221221211221121212221111222112111211111212111111111111111111111", "positions_angstrom": [[1.98, 3.914, 7.914], [7.871, 2.614, 8.032], [5.545, 5.747, 6.536], [5.197, 8.005, 10.359], [4.013, 0.08, 5.956], [2.594, 0.485, 12.151], [3.726, 5.011, 10.462], [2.22, 5.171, 11.192], [9.98, 6.447, 5.154], [0.766, 3.451, 14.429], [4.756, 4.007, 8.304], [6.754, 0.946, 11.581], [0.583, 4.335, 8.644], [2.539, 6.788, 11.583], [1.832, 8.316, 11.404], [0.914, 9.46, 8.894], [7.845, 2.907, 6.417], [2.17, 1.631, 13.196], [2.178, 10.294, 9.452], [8.814, 4.104, 5.896], [8.344, 1.584, 5.582], [6.611, 7.559, 8.213], [1.002, 4.284, 5.5], [5.262, 9.753, 6.572], [1.362, 9.98, 6.38], [8.335, 0.04, 6.104], [10.143, 5.045, 5.995], [2.174, 3.176, 13.749], [5.351, 8.254, 5.948], [6.336, 5.726, 13.67], [2.045, 9.466, 12.559], [2.798, 0.661, 8.208], [10.08, 6.438, 13.123], [7.91, 0.055, 10.876], [4.198, 0.508, 11.94], [9.176, 7.733, 5.793], [5.084, 4.227, 6.734], [10.095, 8.07, 7.089], [2.203, 3.553, 6.326], [0.196, 9.522, 7.445], [6.27, 3.27, 6.166], [4.989, 9.603, 8.159], [5.336, 1.661, 11.768], [9.394, 0.018, 7.359], [8.841, 1.062, 9.993], [4.955, 4.032, 9.87], [2.123, 1.965, 6.021], [4.889, 10.008, 15.45], [6.167, 5.046, 10.303], [5.016, 6.207, 12.883], [6.756, 10.362, 6.443], [8.835, 9.25, 5.175], [4.871, 1.1, 15.35], [8.823, 9.765, 11.912], [10.26, 2.956, 8.816], [2.582, 0.539, 6.608], [6.294, 7.138, 6.666], [2.767, 8.945, 10.206], [7.734, 7.048, 5.985], [3.407, 9.362, 15.448], [8.271, 3.532, 10.495], [7.656, 4.906, 11.044], [7.333, 4.926, 12.615], [0.28, 7.975, 11.101], [1.932, 0.825, 10.679], [10.331, 5.324, 7.597], [4.99, 2.535, 10.4], [1.055, 4.983, 10.09], [8.798, 2.513, 9.353], [5.296, 2.765, 12.898], [3.7, 4.014, 5.918], [5.975, 8.717, 9.164], [0.27, 2.354, 17.694], [1.432, 6.981, 22.122], [4.929, 0.298, 23.649], [-0.319, 0.612, 21.823], [4.928, 3.105, 23.587], [7.729, 8.795, 18.584], [8.432, 1.731, 22.116], [1.438, 5.9, 18.424], [9.193, 8.344, 15.202], [1.429, 0.299, 23.644], [7.072, 4.682, 16.664], [8.414, 3.293, 17.538], [4.933, 8.358, 23.595], [4.932, 6.982, 22.126], [5.9, 9.238, 14.428], [1.431, 1.964, 19.959], [3.182, 9.647, 23.221], [1.442, 7.3, 20.003], [-0.317, 9.649, 23.219], [8.115, -0.173, 15.983], [3.181, 0.613, 21.829], [8.432, 5.546, 23.646], [4.926, 5.545, 23.649], [6.685, 8.39, 21.644], [3.366, 3.663, 16.982], [-0.319, 5.865, 21.827], [1.281, 0.661, 18.175], [4.873, 2.227, 19.973], [1.43, 5.545, 23.642], [3.181, 5.866, 21.826], [1.428, 3.106, 23.582], [6.68, 5.866, 21.834], [5.833, 4.833, 14.92], [3.174, 3.135, 21.632], [-0.322, 4.394, 23.211], [4.914, 9.656, 19.528], [-0.319, 8.386, 21.641], [7.234, 6.914, 14.263], [10.071, 3.014, 19.478], [3.177, 4.395, 23.213], [4.93, 1.731, 22.12], [8.354, 2.177, 20.024], [1.262, 7.17, 15.237], [6.682, 9.648, 23.225], [6.95, 4.911, 18.882], [1.43, 1.73, 22.113], [6.616, 2.951, 19.316], [1.434, 8.356, 23.59], [8.43, 3.107, 23.585], [-0.324, 3.136, 21.628], [2.048, 8.404, 16.484], [7.154, 8.339, 15.707], [9.933, 8.351, 19.395], [2.444, 9.578, 18.278], [6.679, 3.14, 21.634], [6.681, 0.616, 21.835], [8.433, 8.358, 23.598], [8.65, 6.122, 10.628], [5.332, 3.721, 17.332], [6.679, 4.396, 23.218], [10.3, 3.614, 16.142], [3.494, 8.335, 19.511], [8.585, 6.939, 20.038], [8.436, 0.299, 23.646], [6.822, 6.93, 19.124], [1.492, 4.63, 16.74], [4.97, 6.973, 19.929], [0.671, 10.15, 16.352], [5.665, 9.425, 16.826], [3.19, 8.389, 21.639], [6.817, 6.74, 17.04], [8.432, 6.985, 22.127], [5.382, 2.754, 14.698], [9.148, 5.26, 15.818], [0.248, 7.513, 17.767], [2.962, 1.984, 17.828], [3.377, 3.377, 14.866], [7.174, 9.593, 9.77], [6.79, 1.262, 18.088], [7.067, 2.847, 15.44], [10.048, 6.682, 14.975], [9.533, 1.74, 15.543], [3.149, 2.845, 19.719], [6.317, 10.04, 18.48], [2.951, 4.484, 18.884], [-0.085, 4.846, 19.125], [9.091, 7.55, 11.98], [2.248, 4.186, 12.434], [9.79, -0.131, 15.019], [3.033, 7.142, 17.765], [-0.173, -0.242, 19.142], [4.626, 6.633, 11.248], [7.827, 1.646, 16.571]]}, "run_times": ["melt and quench of 2 cells with the learned potential PET-MAD, 64 runs (165 atoms): 2,039 to 6,008 s each on 4 vCPUs (AMD EPYC, Intel Xeon).", "r²SCAN relaxation, 128 runs (165 atoms): 120 to 684 s each on 16 vCPUs (AMD EPYC, Intel Xeon).", "HSE06 single point, 4 runs (165 atoms): 611 to 783 s each on 16 vCPUs (AMD EPYC)."]}